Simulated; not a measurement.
{"formula": "HfZrO4", "space_group": "P2_1", "property": "band gap", "method": {"name": "HSE06, without phonons or spin–orbit coupling, but for the values that name the coupling", "program": "dft"}, "notes": ["HSE06's band edges were sought on its k-mesh, at points where the ground state's bands lie at or near their edges, and where its own levels pointed to a narrower gap. So a place that symmetry doesn't fix is usually taken from those bands, and is only rough.", "The change that spin–orbit coupling makes to the gap is from HSE06 made self-consistent with it.", "Coordinates of k are in the reciprocal axes of the conventional cell."], "structure": {"cell": {"a": 5.051, "b": 5.078, "c": 5.267, "beta": 90.03}, "sites": [["Hf", "2a", 0.2324, 0, 0.032], ["Zr", "2a", 0.2341, 0.5011, 0.4687], ["O", "2a", 0.0367, 0.2498, 0.7327], ["O", "2a", 0.0386, 0.7501, 0.7709], ["O", "2a", 0.428, 0.1387, 0.3662], ["O", "2a", 0.4338, 0.6433, 0.133]], "relaxed_in": "r²SCAN", "starting_structure": "an ordered model of a disordered alloy, made by putting other elements into a structure from the Materials Project or the Crystallography Open Database and relaxing it with the learned potential PET-OMat"}, "values": {"band_gap_eV": 5.71, "gap_type": "indirect", "valence_top_at": "Γ", "conduction_bottom_at": "near k = (0.44, 0.35, 0.28)", "least_direct_gap_eV": 5.85, "least_direct_gap_at": "near k = (0.49, 0, −0.07)", "band_gap_with_spin_orbit_eV": 5.68, "least_direct_gap_with_spin_orbit_eV": 5.84}, "ground_state": {"method": "r²SCAN", "program": "dft", "energy_above_hull_meV_per_atom": 19, "band_gap_eV": 4.59, "band_gap_with_spin_orbit_eV": 4.56, "magnetic_order": "none"}, "notes_on_the_results": {"on_the_method": {"known_error": "In our tests on crystals other than halides to which it gave 4 to 6 eV, HSE06 missed 14 measured band gaps by 0.4 eV on average, nearly always too narrow, and 28 edges of absorption by as much, either way."}}, "run_times": {"this_property": ["HSE06 single point with band energies, 2 runs (12 atoms, 36 k-points): 18 s (bands at 9 k-points) and 32 s (bands at 2 k-points) on 16 vCPUs.", "HSE06+SOC single point with band energies (12 atoms, 36 k-points, bands at 2 k-points): 88 s on 16 vCPUs (AMD EPYC).", "Together these used 37 vCPU-minutes."]}}